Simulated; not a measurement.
{"formula": "FrIn3Br8", "space_group": "P-3m1", "property": "spin–orbit splittings at the band edges", "method": {"name": "r²SCAN with spin–orbit coupling", "program": "dft", "known_error": "In our tests on 11 semiconductors with no atom heavier than tellurium, r²SCAN's split-off energies were typically 5% under the measured ones (in Carrier and Wei, arXiv:cond-mat/0403409), while its gaps are usually too narrow, and its spin splittings have had only one test against measurement (Sakano et al., arXiv:1205.3005)."}, "notes": ["The bands, and so the gap, were made self-consistent with spin–orbit coupling, with no atom moved.", "The crystal has an inversion, which with time reversal keeps every level twofold, so no band's spins are split.", "The remaining notes are on the crystal's structure and ground state.", "Nearly all the compounds of Fr from which the hull is built are copies of like elements' compounds, so a missing competing phase is likelier than usual.", "The gap of a halide in r²SCAN+rVV10 is typically 25 to 35% too narrow, by our tests."], "structure": {"cell": {"a": 7.899, "c": 10.608}, "sites": [["Fr", "1a", 0, 0, 0], ["In", "1b", 0, 0, 0.5], ["In", "2d", "1/3", "2/3", 0.1949], ["Br", "2d", "1/3", "2/3", 0.9588], ["Br", "6i", 0.1615, 0.8385, 0.2818]], "relaxed_in": "r²SCAN+rVV10", "starting_structure": "a guess, made by putting other elements into another crystal's structure, with its cell estimated from like compounds, by learned potentials and a fit to DFT's volumes"}, "values": {"r²SCAN_gap_without_the_coupling_eV": 2.26, "r²SCAN_gap_with_the_coupling_eV": 2.24, "valence_top_at": "K", "conduction_bottom_at": "A", "valence_spin_splitting_meV": 0, "valence_spin_splitting_coefficient_α_eV_Å": 0, "conduction_spin_splitting_meV": 0, "conduction_spin_splitting_coefficient_α_eV_Å": 0}, "ground_state": {"method": "r²SCAN+rVV10", "program": "dft", "energy_above_hull_meV_per_atom": 106, "magnetic_order": "none"}, "notes_on_the_results": {"notes": ["Without the coupling, neither edge is a threefold level that lies clear of the other bands, so no split-off energy is given."]}, "run_times": {"this_property": ["r²SCAN single point, 2 runs (12 atoms): 19 s (18 k-points) and 35 s (100 k-points) on 4 vCPUs (Intel Xeon).", "r²SCAN single point with band energies, 2 runs (12 atoms, 18 k-points): 22 s (bands at 8 k-points) and 38 s (bands at 30 k-points) on 4 vCPUs (Intel Xeon).", "r²SCAN+SOC single point with band energies (12 atoms, 18 k-points, with a search for the band edges over many further k-points): 5.4 min on 16 vCPUs (Intel Xeon).", "Together these used 93 vCPU-minutes."]}}